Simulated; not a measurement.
{"formula": "LaRhAu2", "space_group": "C2/c", "property": "plasma frequency and Fermi velocity", "method": {"name": "r²SCAN", "program": "The DFT code and BoltzTraP2 26.3.1", "known_error": "In our tests on 28 metals, its plasma frequencies missed the measured ones by 13% in the median and were mostly too high, most of all in the magnets Fe and FeSn, at 1.7 and 2.6 times the measured."}, "notes": ["BoltzTraP2 interpolated the bands from 7602 irreducible k-points. The sums over the Fermi surface are at 300 K, without spin–orbit coupling. The plasma frequency is Drude's, unscreened. All electrons are taken to have one mean free path λ, which isn't calculated. Correlations that make electrons heavier are left out."], "values": {"plasma_frequency_eV": 3.11, "rms_fermi_velocity_1e5_m_per_s": 4.57, "resistivity_times_mean_free_path_1e-16_ohm_m2": 25.4, "lowest_plasma_frequency_eV": 2.7, "highest_plasma_frequency_eV": 3.41, "resistivity_times_mean_free_path_along_best_axis_1e-16_ohm_m2": 21.5, "resistivity_times_mean_free_path_along_worst_axis_1e-16_ohm_m2": 29.3}, "structure": {"cell": {"a": 5.511, "b": 13.205, "c": 5.236, "beta": 117.39}, "sites": [["La", "4e", 0, 0.1426, 0.25], ["Rh", "4e", 0, 0.7573, 0.25], ["Au", "8f", 0.1588, 0.4171, 0.0823]], "relaxed_in": "r²SCAN", "starting_structure": "a calculated one from the Alexandria database"}, "ground_state": {"method": "r²SCAN", "program": "dft", "energy_above_hull_meV_per_atom": 24, "magnetic_order": "none"}, "notes_on_the_results": {"notes": ["The plasma frequency is 3.41 eV along c, 3.18 along b and 2.70 normal to the bc plane, with a root mean square of 3.11. On their own k-mesh, these sums have 0.37 states per eV and atom at the Fermi level.", "The resistivity times λ is 21.5 × 10⁻¹⁶ Ω m² at 3° from c, 26.8 along b and 29.3 at 3° from the normal to the bc plane, with a harmonic mean of 25.4."]}, "run_times": {"this_property": ["r²SCAN single point with band energies, 15 runs (8 atoms, 240 k-points): from 10 s (bands at 152 k-points) to 46 s (bands at 1,267 k-points) on 16 vCPUs (AMD EPYC), summing to 6.8 min.", "BoltzTraP2, band interpolation and Boltzmann transport, 4 runs (8 atoms, 4 bands): from 3 s (152 irreducible k-points) to 34 s (2,661 irreducible k-points) on 4 vCPUs (AMD EPYC), summing to 47 s.", "BoltzTraP2, band interpolation and Boltzmann transport (8 atoms, 4 bands, 7,602 irreducible k-points): 4.7 min on 32 vCPUs (AMD EPYC).", "Together these used 4.3 vCPU-hours."]}}